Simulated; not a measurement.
{"formula": "Ti4PTe5", "space_group": "C2/m", "property": "orbital make-up of the electronic states", "method": {"name": "r²SCAN, with Löwdin's projections of the states", "program": "our DFT code", "known_error": "In our tests on 61 crystals, our DFT code and VASP agreed within 0.05 eV on a centre and 1 point on a share nine times in ten, but another choice of orbitals often changes a share by 10 to 60% of itself, and typically moves a centre by 0.1 eV, or by 0.3 for an early metal's d and 0.7 for a metal's p."}, "notes": ["Our DFT code projects the states on free atoms' orbitals, made orthogonal by Löwdin's method, and our own script averages over energy, so counts and shares are approximate.", "A shell's centre is the mean energy of the middle 80% of its filled states, over all its element's atoms, and its marks are the means around their 10% and 90% points. Its count includes its share of the bonds, so a formally empty shell has one too.", "Energies are from the Fermi level, and states are counted down to −17 eV. A shell may have gaps between its marks, so its centre is a mean and needn't be a level. Weight in a distant band can pull a mark far out, and the centre too.", "Densities of states are of both spins, and are converged to about 5%, except beside narrow peaks and in dips. Those at the Fermi level are averaged over about 0.1 eV, so beside a steep edge they take in its tail.", "The rest of the states lies in shells that aren't named, such as most elements' outer s, or in no orbital, as between the atoms. Most metals' empty p shells aren't projected on, so their neighbours' counts and shares take in part of that weight.", "These states are calculated without spin–orbit coupling, which would split Te 5p."], "structure": {"cell": {"a": 16.902, "b": 3.699, "c": 7.767, "beta": 102.26}, "sites": [["Ti", "4i", 0.145, 0, 0.072], ["Ti", "4i", 0.498, 0, 0.2124], ["P", "2a", 0, 0, 0], ["Te", "2c", 0, 0, 0.5], ["Te", "4i", 0.3287, 0, 0.1736], ["Te", "4i", 0.3376, 0, 0.6631]], "relaxed_in": "r²SCAN", "starting_structure": "a calculated one from the Alexandria database"}, "values": {"filled_shells": {"Ti 3d": {"electrons_per_atom": 2.9, "centre_eV": -2.16, "lower_mark_eV": -5.8, "upper_mark_eV": -0.3}, "P 3p": {"electrons_per_atom": 3.9, "centre_eV": -4.14, "lower_mark_eV": -5.3, "upper_mark_eV": -2.7}, "Te 5s": {"electrons_per_atom": 1.8, "centre_eV": -11.21, "lower_mark_eV": -12.1, "upper_mark_eV": -8.7}, "Te 5p": {"electrons_per_atom": 4.4, "centre_eV": -2.83, "lower_mark_eV": -4.8, "upper_mark_eV": -0.9}}, "states_at_the_fermi_level_per_eV_per_atom": 0.44, "mean_states_per_eV_per_atom_in_ranges_from_the_fermi_level": {"−1.5 to 0 eV": 0.56, "−0.3 to 0 eV": 0.66, "0 to 0.3 eV": 0.39, "0 to 1.5 eV": 1.01}, "shares_at_the_fermi_level_percent": {"Ti 3d": 71, "Te 5p": 23, "Te 5s": 1, "P 3p": 1, "the rest": 4}, "states_at_the_fermi_level_per_eV_per_atom_of_its_element": {"Ti 3d": 0.78, "P 3p": 0.026, "Te 5s": 0.005, "Te 5p": 0.21}}, "ground_state": {"method": "r²SCAN", "program": "our DFT code", "energy_above_hull_meV_per_atom": 50, "magnetic_order": "none"}, "notes_on_the_results": {"notes": ["Within 1.5 eV of the Fermi level the density of states, per eV and atom and averaged over about 0.1 eV, is highest (1.92) at +1.35 eV. Within 1.5 eV of the Fermi level it is lowest (0.36) at +0.10 eV."]}, "run_times": {"this_property": ["Our DFT code, r²SCAN single point with density of states (10 atoms, 500 k-points, 2,916-point k-mesh for the density of states): 90 s on 16 vCPUs (AMD EPYC)."]}}